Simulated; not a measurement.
{"formula": "SrNi6As2", "space_group": "P4/mmm", "property": "Bader charges", "method": {"name": "r²SCAN, with Bader's analysis of the density", "program": "our DFT code", "known_error": "In our tests on over 100 crystals, our DFT code's and VASP's mean charges of an element differed by 0.01 e in the median, and by about 0.3 e at most, in perchlorates, where our DFT code's match a calculation with all the electrons."}, "notes": ["A Bader charge is not an oxidation state: in a salt it's usually smaller, and in an alloy it also counts how the atoms share the space.", "Our own script averages the atoms' charges, and gives any maximum of the density on a bond between two like atoms of a non-metal or metalloid to those atoms.", "Electrons between the atoms, as in an electride, count as an atom's unless the density has a maximum there.", "The remaining notes are on the crystal's structure and ground state.", "r²SCAN can give a metal moments that are too large, or that the real one lacks, and can choose the wrong order."], "structure": {"cell": {"a": 4.02, "c": 8.316}, "sites": [["Sr", "1a", 0, 0, 0], ["Ni", "1b", 0, 0, 0.5], ["Ni", "1d", 0.5, 0.5, 0.5], ["Ni", "4i", 0, 0.5, 0.3379], ["As", "2h", 0.5, 0.5, 0.1988]], "relaxed_in": "r²SCAN", "starting_structure": "a calculated one from the Alexandria database"}, "values": {"mean_charges_e": {"Sr": 1.44, "Ni": 0.0, "As": -0.71}, "mean_basin_volumes_Å3": {"Sr": 18.6, "Ni": 11.9, "As": 22.1}}, "ground_state": {"method": "r²SCAN", "program": "our DFT code", "energy_above_hull_meV_per_atom": 93, "magnetic_order": "ferromagnetic"}, "run_times": {"this_property": ["Our DFT code, r²SCAN single point with Bader charges (9 atoms, 648 k-points, spin-polarised): 3.0 min on 4 vCPUs (Intel Xeon)."]}}